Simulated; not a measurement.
{"kind": "a ferroelectric domain wall", "material": "ZrO₂", "phase": "the polar orthorhombic phase (Pca2₁), with its long axis a, its polar and spacer layers of oxygen stacked along b, and its polar axis c. Its non-polar parent is taken as the cubic fluorite", "condition": "a bulk crystal strained across its polar axis, by 0% along a and +1.5% along b, with c relaxed, as in a film", "wall": "180° wall on (100), with the tetragonal pattern kept and the polar layers shifted by half a cell", "domains": "B is A under the operation (a,−b,−c) about a cation's site of the cubic fluorite. The tetragonal pattern is the oxygen columns' alternating shift along a.", "route": "As the wall moves, each oxygen stays within its own tetrahedron of cations.", "method": "Plane-wave PAW DFT at 0 K, with no applied field and no zero-point energy, in the DFT code, whose builds are named with the runs below. The main method is r²SCAN+rVV10, on whose forces the structures were relaxed. The periodic cell has 120 sites and two walls, and is 53 Å long. The learned potential PET-MAD proposed some starts and steps.", "lab_check": "No measured wall energy, barrier or binding energy was found for HfO₂ or ZrO₂, so these values are unchecked. Of the first twelve 180° walls calculated in Hf₀.₅Zr₀.₅O₂, the main method's lowest is the one that is locally Pbca, which is the one that has been imaged (PMC8814215). That is a weak test, since earlier calculations agree. A preprint's line scans find more La at two of HfO₂'s walls than in the domains (arXiv:2603.15041), and our mark, set beforehand, was that La paired with a vacancy binds by over 0.05 eV at more than half of the walls. It does so at four of the six that were calculated, one of them by only 0.07 eV, and the other two give no binding, since the vacancy hops. That too is weak, as it tests only a sign, and our rule for telling a hop was settled after those runs.", "the_same_wall_relaxed_in_other_methods_on_their_own_lattices": {"doubts": ["Some of these results are doubtful; see the notes after them."], "wall_energy_mJ_per_m2": {"PBEsol": 326.1}, "barrier_to_one_step_mJ_per_m2": {"PBEsol": 8.7}, "notes_on_the_results": {"doubts": ["In r²SCAN+rVV10 there is no value, since the domains didn't keep their structure.", "In r²SCAN there is no value, since the domains didn't keep their structure."]}}, "no_result": "On relaxing in r²SCAN+rVV10, the domains didn't keep their structure. The wall or the domains' own phase may be unstable, or the wall too thick for this cell.", "run_times": ["r²SCAN+rVV10 relaxation of the unit cell, with starts or steps proposed by the learned potential PET-MAD, and its Berry phases, 2 runs (12 atoms): 42 to 47 s each on 8 vCPUs (AMD EPYC).", "r²SCAN+rVV10 relaxations and elastic bands of a clean wall in the DFT code, with starts or steps proposed by the learned potential PET-MAD and a rough term for long-range fields (120 atoms): 1,116 s on 16 vCPUs (Intel Xeon).", "r²SCAN relaxation of the unit cell, with starts or steps proposed by the learned potential PET-MAD, and its Berry phases, 2 runs (12 atoms): 49 to 55 s each on 8 vCPUs (AMD EPYC).", "r²SCAN relaxations and elastic bands of a clean wall in the DFT code, with starts or steps proposed by the learned potential PET-MAD and a rough term for long-range fields (120 atoms): 854 s on 16 vCPUs (Intel Xeon).", "PBEsol relaxation of the unit cell, with starts or steps proposed by the learned potential PET-MAD, and its Berry phases, 2 runs (12 atoms): 51 to 142 s each on 8 vCPUs (AMD EPYC, Intel Xeon).", "PBEsol relaxations and elastic bands of a clean wall in the DFT code, with starts or steps proposed by the learned potential PET-MAD and a rough term for long-range fields (120 atoms): 2,398 s on 16 vCPUs (AMD EPYC 9755).", "PBEsol single points, with a search for lower electronic states (120 atoms): 258 s on 16 vCPUs (Intel Xeon)."]}